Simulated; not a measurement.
{"formula": "CuAu12Al6", "space_group": "R-3", "property": "electric field gradients and quadrupole couplings", "method": {"name": "r²SCAN", "program": "dft", "known_error": "These runs use's own PAW data, which differ from the ground state's."}, "notes": ["The gradients are for atoms at rest. Vzz is the tensor's principal value of largest size. A coupling is the size of eQVzz/h, for the isotope's tabulated quadrupole moment Q (Stone, IAEA, INDC(NDS)-0833, 2021). A site's number counts its element's sites in the structure's order.", "Spin–orbit coupling is left out, which can move the gradients at and beside Au. In our tests it moved some heavy elements' by next to nothing, and Bi's in Bi₂Se₃ by over half."], "caution": "Some of these results are doubtful; see the notes after them.", "values": {"sites": {"Cu": {"Vzz_1e21_V_per_m2": -0.88, "asymmetry": 0.0, "isotope": "63Cu", "quadrupole_coupling_size_MHz": 4.67, "highest_NQR_line_MHz": 2.34}, "Au1": {"Vzz_1e21_V_per_m2": -9.16, "asymmetry": 0.54, "Vzz_axis": "towards a neighbouring Cu", "isotope": "197Au", "quadrupole_coupling_size_MHz": 121, "highest_NQR_line_MHz": 63.5}, "Au2": {"Vzz_1e21_V_per_m2": -4.16, "asymmetry": 0.57, "Vzz_axis": "at 36° to its shortest bond (to Al)", "isotope": "197Au", "quadrupole_coupling_size_MHz": 55.1, "highest_NQR_line_MHz": 29.0}, "Al": {"Vzz_1e21_V_per_m2": 1.88, "asymmetry": 0.77, "isotope": "27Al", "quadrupole_coupling_size_MHz": 6.66, "highest_NQR_line_MHz": 1.83}}}, "structure": {"cell": {"a": 12.746, "c": 6.894}, "sites": [["Cu", "3a", 0, 0, 0], ["Au", "18f", 0.0333, 0.1497, 0.3277], ["Au", "18f", 0.0539, 0.237, 0.9152], ["Al", "18f", 0.0472, 0.7489, 0.4254]], "relaxed_in": "r²SCAN", "starting_structure": "a calculated one from the Alexandria database"}, "ground_state": {"method": "r²SCAN", "program": "dft", "energy_above_hull_meV_per_atom": 82, "magnetic_order": "none"}, "notes_on_the_results": {"notes": ["By Löwdin's projections in the DFT code, Au1's d orbitals hold 9.66 electrons, and dxy + dx²−y² − (dxz + dyz)/2 − dz² is +0.03, with z along the axis of Vzz; Au2's d orbitals hold 9.68 electrons, and dxy + dx²−y² − (dxz + dyz)/2 − dz² is +0.02, with z along the axis of Vzz. These counts move charge from anions to cations, so they compare only between sites with like neighbours, and to about 0.03 electron. A positive imbalance makes Vzz more positive, but uneven p orbitals, which aren't counted, often outweigh it.", "The gradient at Au1 and Au2 is less sure than the known error says. Those of linear gold(I) were 11 to 38% too small, and those of square-planar gold(III) up to 1.9 mm/s off, most of all where the measured one is near zero.", "At Cu and Al, a coarser mesh of k-points may change the gradient by up to a quarter, or by 0.04 × 10²¹ V/m² where it is small.", "The remaining notes are on the crystal's structure and ground state.", "The crystal's relaxation moved far from the starting structure."]}, "run_times": {"this_property": ["r²SCAN single point with electric field gradients (19 atoms, 640 k-points): 59 s on 16 vCPUs (Intel Xeon).", "r²SCAN single point with electric field gradients on a coarser k-mesh as a check (19 atoms, 7×7×7 k-mesh): 1.8 min on 4 vCPUs (Intel Xeon).", "r²SCAN single point (19 atoms, 7×7×7 k-mesh): 42 s on 16 vCPUs (Intel Xeon).", "Together these used 34 vCPU-minutes."]}}